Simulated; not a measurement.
{"formula": "AuSn5", "space_group": "Cmmm", "property": "electric field gradients and quadrupole couplings", "method": {"name": "r²SCAN", "program": "dft", "known_error": "These runs use's own PAW data, which differ from the ground state's."}, "notes": ["The gradients are for atoms at rest. Vzz is the tensor's principal value of largest size. A coupling is the size of eQVzz/h, for the isotope's tabulated quadrupole moment Q (Stone, IAEA, INDC(NDS)-0833, 2021). A site's number counts its element's sites in the structure's order.", "Spin–orbit coupling is left out, which can move the gradients at and beside Au and Sn. In our tests it moved some heavy elements' by next to nothing, and Bi's in Bi₂Se₃ by over half.", "The remaining notes are on the crystal's structure and ground state.", "r²SCAN puts grey tin, the reference for Sn, about 0.1 eV per atom too far below white tin, the metal (against the real difference in Mehl et al., arXiv:2010.07168). So a metal's formation energy can be about 0.1 eV too high for each Sn atom, as our fit to measured intermetallics also finds, with a wide scatter. That changes its energy above the hull only where elemental Sn is a competing phase."], "caution": "Some of these results are doubtful; see the notes after them.", "values": {"sites": {"Au": {"Vzz_1e21_V_per_m2": 4.67, "asymmetry": 0.23, "Vzz_axis": "along a", "isotope": "197Au", "quadrupole_coupling_size_MHz": 61.8, "highest_NQR_line_MHz": 31.2}, "Sn1": {"Vzz_1e21_V_per_m2": 1.71, "asymmetry": 0.06}, "Sn2": {"Vzz_1e21_V_per_m2": 6.62, "asymmetry": 1.0}, "Sn3": {"Vzz_1e21_V_per_m2": 0.6, "asymmetry": 0.53}}}, "structure": {"cell": {"a": 4.821, "b": 16.087, "c": 3.979}, "sites": [["Au", "2a", 0, 0, 0], ["Sn", "2c", 0.5, 0, 0.5], ["Sn", "4i", 0, 0.3154, 0], ["Sn", "4j", 0, 0.1353, 0.5]], "relaxed_in": "r²SCAN", "starting_structure": "a calculated one from the Alexandria database"}, "ground_state": {"method": "r²SCAN", "program": "dft", "energy_above_hull_meV_per_atom": 229, "magnetic_order": "none"}, "notes_on_the_results": {"notes": ["At Au, a coarser mesh of k-points changes the gradient by 8%.", "By Löwdin's projections in the DFT code, Au's d orbitals hold 9.65 electrons, and dxy + dx²−y² − (dxz + dyz)/2 − dz² is −0.04, with z along the axis of Vzz. These counts move charge from anions to cations, so they compare only between sites with like neighbours, and to about 0.03 electron. A positive imbalance makes Vzz more positive, but uneven p orbitals, which aren't counted, often outweigh it.", "The gradient at Au is less sure than the known error says. Those of linear gold(I) were 11 to 38% too small, and those of square-planar gold(III) up to 1.9 mm/s off, most of all where the measured one is near zero.", "At Sn1, Sn2 and Sn3, a coarser mesh of k-points may change the gradient by up to a quarter, or by 0.04 × 10²¹ V/m² where it is small.", "Where the asymmetry is near 1, Vzz's sign and axis say little.", "The remaining notes are on the crystal's structure and ground state.", "Started from a learned potential's guess instead, DFT relaxes the crystal into another form, with space group Cmmm and 25.46 Å³ per atom, which is 7 meV per atom lower, and which the energy above the hull doesn't count."]}, "run_times": {"this_property": ["r²SCAN single point with electric field gradients (6 atoms, 2,688 k-points): 71 s on 4 vCPUs (Intel Xeon).", "r²SCAN single point with electric field gradients on a coarser k-mesh as a check (6 atoms, 1,200 k-points): 1.8 min on 4 vCPUs (Intel Xeon).", "r²SCAN single point (6 atoms, 576 k-points): 40 s on 4 vCPUs (Intel Xeon).", "Together these used 14 vCPU-minutes."]}}